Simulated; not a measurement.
{"formula": "La2Ir7", "space_group": "R-3m", "property": "Bader charges", "method": {"name": "r²SCAN, with Bader's analysis of the density", "program": "our DFT code", "known_error": "In our tests on over 100 crystals, our DFT code's and VASP's mean charges of an element differed by 0.01 e in the median, and by about 0.3 e at most, in perchlorates, where our DFT code's match a calculation with all the electrons."}, "notes": ["Sites are numbered by element in the order of the structure's list, and are given only where an element's atoms differ by 0.05 e or more.", "A Bader charge is not an oxidation state: in a salt it's usually smaller, and in an alloy it also counts how the atoms share the space.", "Our own script averages the atoms' charges, and gives any maximum of the density on a bond between two like atoms of a non-metal or metalloid to those atoms.", "Electrons between the atoms, as in an electride, count as an atom's unless the density has a maximum there.", "The values leave out spin–orbit coupling."], "structure": {"cell": {"a": 5.37, "c": 39.526}, "sites": [["La", "6c", 0, 0, 0.3526], ["La", "6c", 0, 0, 0.4497], ["Ir", "3a", 0, 0, 0], ["Ir", "6c", 0, 0, 0.112], ["Ir", "6c", 0, 0, 0.2221], ["Ir", "9d", 0.5, 0, 0.5], ["Ir", "18h", 0.1654, 0.8346, 0.9418]], "relaxed_in": "r²SCAN", "starting_structure": "a calculated one from the Materials Project"}, "values": {"mean_charges_e": {"La": 1.6, "Ir": -0.46}, "charges_of_unlike_sites_e": {"La1": 1.54, "La2": 1.66, "Ir1": -0.74, "Ir2": -0.3, "Ir3": -0.35, "Ir4": -0.4, "Ir5": -0.53}, "mean_basin_volumes_Å3": {"La": 19.0, "Ir": 18.1}}, "ground_state": {"method": "r²SCAN", "program": "our DFT code", "energy_above_hull_meV_per_atom": 20, "magnetic_order": "none"}, "run_times": {"this_property": ["Our DFT code, r²SCAN single point with Bader charges (18 atoms, 338 k-points): 24 s on 16 vCPUs (AMD EPYC)."]}}